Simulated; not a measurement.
{"formula": "Ti2MoSi6", "space_group": "C222", "property": "plasma frequency and Fermi velocity", "method": {"name": "r²SCAN", "program": "The DFT code and BoltzTraP2 26.3.1", "known_error": "In our tests on 28 metals, its plasma frequencies missed the measured ones by 13% in the median and were mostly too high, most of all in the magnets Fe and FeSn, at 1.7 and 2.6 times the measured."}, "notes": ["BoltzTraP2 interpolated the bands from 285 irreducible k-points. The sums over the Fermi surface are at 300 K, without spin–orbit coupling. The plasma frequency is Drude's, unscreened. All electrons are taken to have one mean free path λ, which isn't calculated. Correlations that make electrons heavier are left out."], "values": {"plasma_frequency_eV": 3.65, "rms_fermi_velocity_1e5_m_per_s": 5.1, "resistivity_times_mean_free_path_1e-16_ohm_m2": 21.5, "lowest_plasma_frequency_eV": 3.49, "highest_plasma_frequency_eV": 3.86, "resistivity_times_mean_free_path_along_best_axis_1e-16_ohm_m2": 19.8, "resistivity_times_mean_free_path_along_worst_axis_1e-16_ohm_m2": 24.3}, "structure": {"cell": {"a": 4.684, "b": 8.126, "c": 6.483}, "sites": [["Ti", "4k", 0.25, 0.25, 0.6661], ["Mo", "2a", 0, 0, 0], ["Si", "4g", 0, 0.3343, 0], ["Si", "8l", 0.2361, 0.4203, 0.3326]], "relaxed_in": "r²SCAN", "starting_structure": "a calculated one from the Materials Project"}, "ground_state": {"method": "r²SCAN", "program": "dft", "energy_above_hull_meV_per_atom": 12, "magnetic_order": "none"}, "notes_on_the_results": {"notes": ["The plasma frequency is 3.86 eV along c, 3.57 along a and 3.49 along b, with a root mean square of 3.65. On their own k-mesh, these sums have 0.27 states per eV and atom at the Fermi level.", "The resistivity times λ is 19.8 × 10⁻¹⁶ Ω m² along a, 20.9 along b and 24.3 along c, with a harmonic mean of 21.5."]}, "run_times": {"this_property": ["r²SCAN single point with band energies (9 atoms, 400 k-points, bands at 111 k-points): 22 s on 4 vCPUs (AMD EPYC).", "r²SCAN single point with band energies, 2 runs (9 atoms, 400 k-points): 11 s (bands at 285 k-points) and 14 s (bands at 320 k-points) on 16 vCPUs (AMD EPYC).", "BoltzTraP2, band interpolation and Boltzmann transport, 2 runs (9 atoms, 4 bands): 5 s (111 irreducible k-points) and 5 s (285 irreducible k-points) on 4 vCPUs (Intel Xeon).", "Together these used 8.8 vCPU-minutes."]}}